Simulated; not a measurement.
{"formula": "K3Bi", "space_group": "P6_3/mmc", "property": "orbital make-up of the electronic states", "method": {"name": "r²SCAN+rVV10, with Löwdin's projections of the states", "program": "our DFT code", "known_error": "In our tests on 61 crystals, our DFT code and VASP agreed within 0.05 eV on a centre and 1 point on a share nine times in ten, but another choice of orbitals often changes a share by 10 to 60% of itself, and typically moves a centre by 0.1 eV, or by 0.3 for an early metal's d and 0.7 for a metal's p."}, "notes": ["Our DFT code projects the states on free atoms' orbitals, made orthogonal by Löwdin's method, and our own script averages over energy, so counts and shares are approximate.", "A shell's centre is the mean energy of the middle 80% of its filled states, over all its element's atoms, and its marks are the means around their 10% and 90% points. Its count includes its share of the bonds, so a formally empty shell has one too.", "Energies are from the valence-band top, and states are counted down to −17 eV. A shell may have gaps between its marks, so its centre is a mean and needn't be a level. Weight in a distant band can pull a mark far out, and the centre too.", "The shares of the highest filled and the lowest empty state are means over any states that are degenerate with them. Those within 0.3 eV can differ, since a flatter band nearby can outweigh that state.", "These states are calculated without spin–orbit coupling, which would split Bi 6p, and could mix or swap the make-up of the band edges.", "The remaining notes are on the crystal's structure and ground state.", "The ground state's two gaps alone don't show whether spin–orbit coupling has inverted the bands.", "Without spin–orbit coupling, the gap in r²SCAN+rVV10 of a compound of Pb, Bi or Po can be far wider than the real one, as it is in PbTe and Bi₂Te₃.", "With spin–orbit coupling a gap in r²SCAN+rVV10 is usually too narrow, unless the bands are inverted, so it needn't be nearer the real one than the gap without."], "caution": "Some of these results are doubtful; see the notes after them.", "structure": {"cell": {"a": 6.127, "c": 10.858}, "sites": [["K", "2b", 0, 0, 0.25], ["K", "4f", "1/3", "2/3", 0.5827], ["Bi", "2c", "1/3", "2/3", 0.25]], "relaxed_in": "r²SCAN+rVV10", "starting_structure": "a measured one from the Crystallography Open Database"}, "values": {"filled_shells": {"K 3p": {"electrons_per_atom": 6.0, "centre_eV": -14.8, "lower_mark_eV": -15.0, "upper_mark_eV": -14.6}, "Bi 6s": {"electrons_per_atom": 1.8, "centre_eV": -8.94, "lower_mark_eV": -9.0, "upper_mark_eV": -8.9}, "Bi 6p": {"electrons_per_atom": 4.7, "centre_eV": -0.31, "lower_mark_eV": -0.9, "upper_mark_eV": 0.0}}, "shares_within_0.3_eV_of_the_valence_band_top_percent": {"Bi 6p": 90, "the rest": 10}, "shares_within_0.3_eV_of_the_conduction_band_bottom_percent": {"Bi 6s": 15, "Bi 6p": 15, "the rest": 69}, "shares_of_the_highest_filled_state_percent": {"Bi 6p": 95, "the rest": 5}, "shares_of_the_lowest_empty_state_percent": {"Bi 6s": 19, "the rest": 81}}, "ground_state": {"method": "r²SCAN+rVV10", "program": "our DFT code", "energy_above_hull_meV_per_atom": 0, "magnetic_order": "none"}, "notes_on_the_results": {"notes": ["The highest energy at which K 3p holds most of the states is −14.54 eV, and the next band begins 5.45 eV above that.", "At the conduction-band bottom the band is so light that few k-points lie near it, so the shares within 0.3 eV of it may be off by 10 points.", "The rest of the states lies in shells that aren't named, such as most elements' outer s, or in no orbital, as between the atoms. At the conduction-band bottom it is so large that the named shells are a poor description. Most metals' empty p shells aren't projected on, so their neighbours' counts and shares take in part of that weight."]}, "run_times": {"this_property": ["Our DFT code, r²SCAN+rVV10 single point with density of states (8 atoms, 108 k-points, 605-point k-mesh for the density of states): 10 s on 16 vCPUs (AMD EPYC)."]}}